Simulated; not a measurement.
{"formula": "Sc3Ir3Ge2B", "space_group": "P-62m", "property": "optical response and colour of a metal", "method": {"name": "r²SCAN", "program": "dft", "known_error": "In our tests on 21 metals, its reflectance near 633 nm missed the measured one by 4 percentage points in the median, but by 19 to 28 in copper, TiN and AuAl₂, and in an earlier test by 38 in VN."}, "notes": ["The spectrum is that of independent particles, without local fields or spin–orbit coupling. The free electrons' damping isn't calculated, but taken as 0.1 eV. The transitions between bands are smeared by 0.1 eV, and their lifetimes, which would smooth peaks and dips, are left out.", "A reflectance is a flat surface's at normal incidence, and the colour is that of its mirror reflection in daylight. They and ε are means over polarisations. The film is free-standing and has that mean ε, and the sunlight is AM1.5G. The sphere is far smaller than the wavelength, and a value for a range is a mean over photon energy. The dip is the lowest clear local minimum from 390 to 750 nm, and its place is only rough.", "The lowest plasmon is taken as the first energy at which ε₁ rises through zero with an ε₂ under 2, or under 5 if that zero is sharp. The strongest peak of energy loss can lie far higher. Over 8 eV ε₁ often grazes zero, so the plasmon can be many eV wide, and another zero could have counted. Its energy hasn't been tested against measurement."], "caution": "Some of these results are doubtful; see the notes after them.", "values": {"unscreened_plasma_energy_of_free_electrons_eV": 4.91, "least_unscreened_plasma_energy_over_polarisations_eV": 1.72, "polarisation_of_plasmon_and_onset": "along c", "lowest_plasmon_eV": 18.37, "interband_onset_eV": 0.39, "reflectance_percent": {"450 nm": 40, "550 nm": 51, "633 nm": 56, "650 nm": 58}, "permittivity_at_633_nm": {"ε1": 9.4, "ε2": 15}, "dip_in_reflectance": {"wavelength_nm": 440, "reflectance_percent": 39}, "interband_ε2": {"0.5 eV": 2.8, "0.75 eV": 12, "1 eV": 14, "1.25 eV": 17, "1.5 eV": 17, "2 eV": 16, "3 eV": 13, "5 eV": 11}, "colour_CIELAB": {"L*": 76, "a*": 1, "b*": 11, "C*": 11}, "sunlight_absorbed_by_an_opaque_piece_percent": 43, "daylight_through_a_10_nm_film_percent": 27, "width_of_hyperbolic_range_eV": 0.94, "absorption_of_a_small_sphere_in_water_um2_per_um3": {"400 to 700 nm": 17, "700 to 1350 nm": 2.5}, "mean_interband_ε2_from_800_to_2500_nm": 14}, "structure": {"cell": {"a": 6.654, "c": 3.546}, "sites": [["Sc", "3f", 0.3901, 0, 0], ["Ir", "3g", 0.767, 0, 0.5], ["Ge", "2d", "1/3", "2/3", 0.5], ["B", "1a", 0, 0, 0]], "relaxed_in": "r²SCAN", "starting_structure": "a calculated one, made by putting other elements into a structure from the Materials Project or the Crystallography Open Database and relaxing it with the learned potential PET-OMat"}, "ground_state": {"method": "r²SCAN", "program": "dft", "energy_above_hull_meV_per_atom": 34, "magnetic_order": "none"}, "notes_on_the_results": {"notes": ["The free electrons' plasma energy is 4.91 eV (1.7 across c and 8.2 along c). The plasmon is given for light polarised along c, where the crystal conducts best. That polarisation's ε₁ first rises through zero at 2.61 eV, but with an ε₂ of 5.1 that is too damped to count as a plasmon. The lowest zero that is sharp, or has little loss, is the plasmon at 18.37 eV.", "Up to 8 eV, the mean ε₂ of the transitions between bands has local peaks of 18 at 1.4 eV, 19 at 2.1 eV and 19 at 3.6 eV. For light polarised along c, the ε₂ of the transitions between bands first reaches 1 at 0.39 eV. A clear window, in which it stays under 1 just above the plasmon, is looked for only where the plasmon lies under 5 eV.", "At 633 nm, by axis, ε is 17 + 21i across c and −6.3 + 4.1i along c. Depending on the polarisation, it reflects 50% across c and 69% along c, a contrast of 19 points.", "Between 0.5 and 5 eV, a small sphere of it in water absorbs with its most prominent peak at 2.40 eV, where its cross-section for each volume is 23 μm² per μm³ and ε is −2.6 + 5.1i for the polarisation that absorbs most. By 5 eV that cross-section has risen further, to 42. The sphere's plasmon needs ε₁ near −3.5 and a small ε₂.", "From 0.39 eV to 1.33 eV the crystal is hyperbolic: ε₁ is negative for one polarisation and positive for another, and in both larger in size than ε₂. The loss matters least at 0.49 eV, where ε is 18 + 4.2i across c and −239 + 58i along c. Its lower end is set by the positive ε₁, and just beyond it ε is 6.9 + 7.1i across c. Its upper end is set by the positive ε₁, and just beyond it ε is 24 + 24i across c.", "Its free electrons move almost only along one direction. Such a metal often opens a gap by a Peierls distortion, which needs a larger cell or less symmetry than the relaxation allows."]}, "run_times": {"this_property": ["r²SCAN single point with independent-particle optics (9 atoms, 588 k-points, 132 bands, k·p interpolation between the k-points): 1.7 min on 4 vCPUs (AMD EPYC)."]}}